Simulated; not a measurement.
{"formula": "TiRuP", "space_group": "P-62m", "property": "a calculation that gave no result", "of": {"calculation": "a search for hops in a learned potential", "settings": {"ion": "P", "by": "vacancy"}}, "method": {"name": "a search for hops in a learned potential, for the crystal as relaxed in r²SCAN", "program": "UPET 0.3.1, and the DFT code"}, "notes": ["The remaining notes are on the crystal's structure and ground state.", "A real form can lie above another if it is made at high pressure or temperature. DFT can also misrank two forms, as r²SCAN puts rutile above anatase, and hcp Co above bcc."], "caution": "The crystal's structure or ground state is in some doubt; see the notes after the results.", "structure": {"cell": {"a": 6.223, "c": 3.663}, "sites": [["Ti", "3f", 0.4173, 0, 0], ["Ru", "3g", 0.7489, 0, 0.5], ["P", "1a", 0, 0, 0], ["P", "2d", "1/3", "2/3", 0.5]], "relaxed_in": "r²SCAN", "starting_structure": "a calculated one from the Materials Project"}, "ground_state": {"method": "r²SCAN", "program": "dft", "energy_above_hull_meV_per_atom": 12, "magnetic_order": "none"}, "notes_on_the_results": {"notes": ["No barrier is given for P by vacancies, since the lowest path that was found between P's own sites needs a hop of 3.66 Å, while Ru's lie 2.37 Å from them, so that a cycle of jumps through those, which isn't tried, may be lower. So DFT had no sound path to calculate. The search ran in the learned potential PET-MAD, in a supercell of 54 atoms that repeats every 9.6 Å, with the crystal's lattice held. The vacancy and its saddles were then relaxed again in a cell of 324 atoms (15.9 Å), whose energies are given. The vacancy is lowest at P1. It is 0.89 eV higher at P2. Energies are counted from the vacancy's lowest form. The vacancy's lowest hops are one from P2 to P2, of 3.66 Å along c, with its saddle at 3.65 eV (4.57 in the smaller cell); one from P1 to P2, of 4.03 Å, at 4.15 eV; one from P2 to P2, of 3.59 Å along ⟨1 −1 0⟩, at 4.60 eV. Of 5 candidate hops, 3 were followed to a saddle. The search dropped 2 of the 5 beforehand, for lying over about 5 eV halfway or for sliding to another resting place. As the potential relaxes them, without DFT, the hops that it followed to a saddle cross the crystal along c at 3.65 eV, which fails a check and may be far off. That figure doesn't count as a value. Every barrier, place, length and energy here, but the perfect crystal's, comes from structures that the learned potential relaxed and DFT didn't. Within one search, any second potential only recalculates the energies, with no atom moved, and its figures aren't given here.", "The remaining notes are on the crystal's structure and ground state.", "The crystal lies 12 meV per atom above another structure of this formula, one built by analogy with a form of TiFeP, in space group Pnma."]}, "run_times": {"this_calculation": ["The learned potential PET-MAD, relaxations and nudged elastic bands for a vacancy's hops, then single points of the smaller cell in PET-OMat (53 atoms, at least 3 paths, minima and saddles relaxed again with 323 atoms): 55 min on 16 vCPUs (AMD EPYC)."]}}